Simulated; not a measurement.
{"formula": "Ba2Pt3AuGe4", "space_group": "P-4m2", "property": "relaxed structure and formation energy", "method": {"name": "r²SCAN", "program": "our DFT code", "known_error": "On alloys and other crystals with few anions or none in our tests, it missed measured formation enthalpies by 0.05 eV per atom and volumes by 1.5% on average. Its competing phases and elements may have used any of our builds. Put on one zero, their energies agreed within 0.13 meV per atom in nine of ten, but about one magnetic run in fifty ended in another state."}, "notes": ["A learned potential took the relaxation's first steps, and DFT finished it. No distortion of lower symmetry was looked for, except any that an order of spins or orbitals brings, so the crystal may be unstable against one.", "The values with spin–orbit coupling rest on a further run, with no atom moved. All the others leave it out. In our tests on six compounds, our DFT code and VASP differed by 0.01 eV per atom on average in the coupling's effect on the formation energy.", "The hull is built from a list of measured and predicted phases of these elements, in the same method. Most of those were relaxed by a learned potential and then loosely by DFT, which in a few left the potential's cell as it was.", "In our tests the cohesive energies of 22 transition metals missed by 0.4 eV per atom on average, and a compound carries its elements' errors in proportion.", "The states at the Fermi level are averaged over about 0.1 eV.", "A label such as Pt1 counts that element's sites, in the structure's order.", "The formation energy is relative to bcc Ba, fcc Pt, fcc Au and diamond Ge.", "Our list of phases has no other structure of this formula, so none was compared."], "values": {"formation_energy_eV_per_atom": -0.734, "energy_above_hull_meV_per_atom": 42, "cohesive_energy_eV_per_atom": 4.74, "band_gap_eV": 0.0, "states_at_fermi_level_per_eV_per_atom": 0.49, "unenhanced_sommerfeld_coefficient_mJ_per_K2_per_mol_of_atoms": 1.15, "density_g_per_cm3": 10.52, "volume_Å3_per_atom": 21.26, "magnetic_order": "none", "formation_energy_with_spin_orbit_eV_per_atom": -0.721, "band_gap_with_spin_orbit_eV": 0.0, "states_at_fermi_level_with_spin_orbit_per_eV_per_atom": 0.49, "dimensions_of_bonding": 3, "is_polar": false, "nearest_neighbours_Å": {"Pt–Ge": 2.57, "Au–Ge": 2.63, "Ba–Ge": 3.39}, "neighbours": {"Ba": "8 Ge (4 at 3.39 and 4 at 3.48 Å), 7 Pt (2 at 3.45, 4 at 3.49 and 1 at 3.68 Å) and 2 Au at 3.45 Å [1 more Ge at 3.88 Å]", "Pt1": "4 Ge at 2.63 Å, 4 Au at 3.23 Å and 4 Ba at 3.45 Å", "Pt2": "5 Ge (4 at 2.57 and 1 at 2.61 Å) and 5 Ba (4 at 3.49 and 1 at 3.68 Å)", "Au": "4 Ge at 2.63 Å, 4 Pt at 3.23 Å and 4 Ba at 3.45 Å", "Ge1 and Ge2": "4 Pt at 2.57 Å, 4 Ge at 3.23 Å and 4 Ba at 3.39 Å", "Ge3": "3 Pt (1 at 2.61 and 2 at 2.63 Å), 2 Au at 2.63 Å and 4 Ba at 3.48 Å [1 more Ba at 3.88 Å]"}, "lowest_mixture_of_other_formulas": [{"formula": "BaPt2Ge2", "space_group": "C2/c", "share_of_atoms": 0.667, "formation_energy_eV_per_atom": -0.85, "structure_is_from": "OQMD"}, {"formula": "BaAu3Ge", "space_group": "P4/nmm", "share_of_atoms": 0.167, "formation_energy_eV_per_atom": -0.582, "structure_is_by_analogy": true}, {"formula": "BaPtGe3", "space_group": "I4mm", "share_of_atoms": 0.167, "formation_energy_eV_per_atom": -0.676, "structure_is_from": "the Materials Project"}], "energy_above_that_mixture_meV_per_atom": 42}, "structure": {"cell": {"a": 4.57, "c": 10.179}, "sites": [["Ba", "2g", 0, 0.5, 0.2544], ["Pt", "1a", 0, 0, 0], ["Pt", "2g", 0, 0.5, 0.616], ["Au", "1b", 0.5, 0.5, 0], ["Ge", "1c", 0.5, 0.5, 0.5], ["Ge", "1d", 0, 0, 0.5], ["Ge", "2g", 0, 0.5, 0.8727]], "relaxed_in": "r²SCAN", "before_relaxation": {"source": "a calculated one from the Alexandria database", "space_group": "P-4m2", "cell": {"a": 4.592, "c": 10.331}, "sites": [["Ba", "2g", 0, 0.5, 0.2542], ["Pt", "1a", 0, 0, 0], ["Pt", "2g", 0, 0.5, 0.6182], ["Au", "1b", 0.5, 0.5, 0], ["Ge", "1c", 0.5, 0.5, 0.5], ["Ge", "1d", 0, 0, 0.5], ["Ge", "2g", 0, 0.5, 0.872]]}}, "notes_on_the_results": {"notes": ["No lower state came from starting with parallel or opposed spins."]}, "run_times": {"relaxation_and_ground_state": ["The learned potential PET-MAD, first guess at the structure, which DFT may not use (10 atoms): 9 s on 4 vCPUs (AMD EPYC).", "Our DFT code, r²SCAN single point, 10 runs: from 13 s (10 atoms, 144 k-points, light settings) to 61 s (20 atoms, 72 k-points, spin-polarised, light settings) on 4 vCPUs (AMD EPYC), summing to 4.8 min.", "Our DFT code, r²SCAN single point (20 atoms, 72 k-points, spin-polarised, light settings): 26 s on 16 vCPUs (AMD EPYC).", "Our DFT code, r²SCAN relaxation, 2 runs (10 atoms): 14 s (192 k-points, 5 steps) and 15 s (432 k-points, 4 steps) on 16 vCPUs (AMD EPYC).", "Our DFT code, r²SCAN single point with band energies (10 atoms, 216 k-points, bands at 121 k-points): 17 s on 16 vCPUs (AMD EPYC).", "Our DFT code, r²SCAN single point with density of states (10 atoms, 147 k-points, 1,176-point k-mesh for the density of states): 21 s on 16 vCPUs (AMD EPYC).", "Our DFT code, r²SCAN+SOC single point with density of states (10 atoms, 147 k-points, 1,176-point k-mesh for the density of states): 48 s on 16 vCPUs (AMD EPYC).", "Together these used 58 vCPU-minutes."]}}